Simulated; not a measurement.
{"formula": "C11H10O4", "space_group": "P-1", "property": "refractive index and optical absorption", "method": {"name": "r²SCAN+rVV10 by independent particles, moved to HSE06's gap, without excitons, local fields, phonons or spin–orbit coupling", "program": "dft", "known_error": "In our tests on three crystals of molecules or rare-gas atoms the refractive index was 6 to 9% too high, partly because their relaxed cells are denser than the measured ones."}, "notes": ["Local fields, which are strong in a molecule or a molecular ion, would lower the index most along its bonds, and can halve the birefringence, though they hardly changed a carbonate's.", "The onsets rest on HSE06's gap, which is too narrow in such crystals, and leave out excitons, which lower a real edge and so take back much of that error, or reverse it. In our two tests, that gap lay 0.3 and 0.4 eV above the measured edge of absorption.", "Coordinates of k are in the reciprocal axes of the conventional cell.", "The remaining notes are on the crystal's structure and ground state.", "In a crystal of molecules, the gap in r²SCAN+rVV10 was typically 35 to 45% narrower than by G₀W₀ in our tests."], "values": {"refractive_index_at_long_wavelengths": 1.76, "electronic_permittivity": 3.1, "refractive_index_at_589_nm": 1.82, "refractive_index_at_589_nm_by_polarisation": {"at 24° from a": 1.67, "at 43° from b": 1.88, "at 27° from c": 1.9}, "birefringence_at_long_wavelengths": 0.193, "birefringence_at_589_nm": 0.236, "abbe_number": 16, "onset_of_direct_absorption_at_1_per_μm_eV": 3.66, "onset_above_band_gap_eV": 0.07, "onset_of_direct_absorption_at_10_per_μm_eV": 3.66, "direct_absorption_at_589_nm_per_μm": 0, "efficiency_of_an_ideal_solar_cell_0.5_μm_thick_by_direct_absorption_percent": 0.6}, "structure": {"cell": {"a": 6.585, "b": 7.491, "c": 10.231, "alpha": 73.99, "beta": 84.14, "gamma": 74.09}, "sites": [["C", "2i", -0.0203, 0.2678, 0.456], ["C", "2i", 0.1772, 0.2676, 0.476], ["C", "2i", 0.2091, 0.1144, 0.9048], ["C", "2i", 0.2116, 0.1735, 0.1306], ["C", "2i", 0.2315, -0.0183, 0.8276], ["C", "2i", 0.2469, 0.0426, 0.0454], ["C", "2i", 0.2899, 0.7865, 0.8873], ["C", "2i", 0.2868, 0.1529, 0.6029], ["C", "2i", 0.3083, 0.844, 0.1043], ["C", "2i", 0.3299, 0.7164, 0.0262], ["C", "2i", 0.304, 0.3834, 0.3758], ["H", "2i", 0.0975, 0.643, 0.6373], ["H", "2i", 0.1087, 0.8173, 0.4694], ["H", "2i", 0.1216, 0.3697, 0.9175], ["H", "2i", 0.2434, 0.1077, 0.2395], ["H", "2i", 0.2108, 0.4701, 0.2875], ["H", "2i", 0.2984, 0.6886, 0.825], ["H", "2i", 0.3368, 0.7943, 0.2125], ["H", "2i", 0.3699, 0.5633, 0.0716], ["H", "2i", 0.3582, 0.4767, 0.4222], ["H", "2i", 0.4459, 0.2882, 0.343], ["O", "2i", 0.1474, 0.3017, 0.8443], ["O", "2i", 0.1458, 0.3493, 0.0876], ["O", "2i", 0.1676, 0.0491, 0.694], ["O", "2i", 0.4646, 0.1487, 0.6262]], "relaxed_in": "r²SCAN+rVV10", "starting_structure": "a measured one from the Crystallography Open Database"}, "ground_state": {"method": "r²SCAN+rVV10", "program": "dft", "energy_above_hull_meV_per_atom": 245, "magnetic_order": "none"}, "notes_on_the_results": {"notes": ["Every transition is moved up by 0.83 eV, which makes the least direct gap 3.66 eV, as in HSE06. The band gap in HSE06 is 3.58 eV, and without phonons nothing is absorbed between the two.", "The transition across r²SCAN+rVV10's least direct gap, at a point near k = (0.19, 0.12, 0), is weak: its Kane energy 2|p|²/m is 0.41 eV, as a mean over polarisations. The first transition at that point whose mean Kane energy is 1 eV or more lies 1.23 eV higher. But absorption is strong just above that gap, so the transition across the least direct gap doesn't describe the edge.", "Some polarisation reaches 1 per μm at 3.66 eV, and at 4.42 eV all of them do, a spread of 0.77 eV. The first polarisation lies at 4° from c and the last at 10° from a, 88° apart. In between, the strongest absorption falls back to 0.87 per μm, at 3.86 eV.", "Up to 11 eV, the mean ε₂, smoothed by 0.1 eV, has 8 peaks, of which the lowest in energy and the most prominent are 1.3 at 4.2 eV, 3.9 at 4.8 eV, 3.6 at 5.4 eV and 4.2 at 6.7 eV.", "The remaining notes are on the crystal's structure and ground state.", "Its volume ends 6% smaller than in the measured structure from which it began. The calculation leaves out thermal and zero-point expansion."]}, "run_times": {"this_property": ["HSE06 single point with band energies (50 atoms, 24 k-points, bands at 5 k-points): 23 s on 32 vCPUs (Intel Xeon).", "r²SCAN+rVV10 single point with independent-particle optics (50 atoms, 48 k-points, 12-point k-mesh for the optics, 195 bands, k·p interpolation between the k-points): 24 s on 16 vCPUs (Intel Xeon).", "r²SCAN+rVV10 single point with independent-particle optics (50 atoms, 48 k-points, 1 k-point for the optics, 69 empty bands): 31 s on 16 vCPUs (Intel Xeon).", "Together these used 27 vCPU-minutes."]}}